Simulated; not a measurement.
{"formula": "MgZr2Ag", "space_group": "P4mm", "property": "plasma frequency and Fermi velocity", "method": {"name": "r²SCAN", "program": "The DFT code and BoltzTraP2 26.3.1", "known_error": "In our tests on 28 metals, its plasma frequencies missed the measured ones by 13% in the median and were mostly too high, most of all in the magnets Fe and FeSn, at 1.7 and 2.6 times the measured."}, "notes": ["BoltzTraP2 interpolated the bands from 234 irreducible k-points. The sums over the Fermi surface are at 300 K, without spin–orbit coupling. The plasma frequency is Drude's, unscreened. All electrons are taken to have one mean free path λ, which isn't calculated. Correlations that make electrons heavier are left out."], "values": {"plasma_frequency_eV": 3.97, "rms_fermi_velocity_1e5_m_per_s": 4.98, "resistivity_times_mean_free_path_1e-16_ohm_m2": 17.5, "lowest_plasma_frequency_eV": 3.93, "highest_plasma_frequency_eV": 4.07, "resistivity_times_mean_free_path_along_best_axis_1e-16_ohm_m2": 17.0, "resistivity_times_mean_free_path_along_worst_axis_1e-16_ohm_m2": 17.8}, "structure": {"cell": {"a": 3.196, "c": 8.319}, "sites": [["Mg", "1a", 0, 0, 0], ["Zr", "1a", 0, 0, 0.4507], ["Zr", "1b", 0.5, 0.5, 0.7106], ["Ag", "1b", 0.5, 0.5, 0.2055]], "relaxed_in": "r²SCAN", "starting_structure": "a calculated one from the Alexandria database"}, "ground_state": {"method": "r²SCAN", "program": "dft", "energy_above_hull_meV_per_atom": 8, "magnetic_order": "none"}, "notes_on_the_results": {"notes": ["The plasma frequency is 3.93 eV in the ab plane and 4.07 along c, with a root mean square of 3.97. On their own k-mesh, these sums have 0.52 states per eV and atom at the Fermi level.", "The resistivity times λ is 17.8 × 10⁻¹⁶ Ω m² in the ab plane and 17.0 along c, with a harmonic mean of 17.5."]}, "run_times": {"this_property": ["r²SCAN single point with band energies, 3 runs (4 atoms, 486 k-points): from 12 s (bands at 93 k-points) to 23 s (bands at 320 k-points) on 4 vCPUs (AMD EPYC), summing to 51 s.", "BoltzTraP2, band interpolation and Boltzmann transport, 2 runs (4 atoms, 4 bands): 5 s (93 irreducible k-points) and 6 s (234 irreducible k-points) on 4 vCPUs (AMD EPYC).", "Together these used 4.1 vCPU-minutes."]}}